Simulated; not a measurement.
{"formula": "Sr2MgRh4Sn3", "space_group": "P-4m2", "property": "electric field gradients and quadrupole couplings", "method": {"name": "r²SCAN", "program": "dft", "known_error": "In our tests on 74 crystals, 83 quadrupole couplings of various elements lay typically 10% from the measured ones, and within 25% four times in five, though small ones can be far off."}, "notes": ["The gradients are for atoms at rest. Vzz is the tensor's principal value of largest size. A coupling is the size of eQVzz/h, for the isotope's tabulated quadrupole moment Q (Stone, IAEA, INDC(NDS)-0833, 2021). A site's number counts its element's sites in the structure's order.", "Spin–orbit coupling is left out, which can move the gradients at and beside Sn. In our tests it moved some heavy elements' by next to nothing, and Bi's in Bi₂Se₃ by over half."], "caution": "Some of these results are doubtful; see the notes after them.", "values": {"sites": {"Sr": {"Vzz_1e21_V_per_m2": 1.37, "asymmetry": 0.7, "isotope": "87Sr", "quadrupole_coupling_size_MHz": 10.1, "highest_NQR_line_MHz": 1.62}, "Mg": {"Vzz_1e21_V_per_m2": 0.67, "asymmetry": 0.0, "Vzz_axis": "along c", "isotope": "25Mg", "quadrupole_coupling_size_MHz": 3.22, "highest_NQR_line_MHz": 0.967}, "Rh1": {"Vzz_1e21_V_per_m2": 1.8, "asymmetry": 0.0}, "Rh2": {"Vzz_1e21_V_per_m2": 2.06, "asymmetry": 0.0}, "Rh3": {"Vzz_1e21_V_per_m2": 4.18, "asymmetry": 0.67}, "Sn1": {"Vzz_1e21_V_per_m2": -2.5, "asymmetry": 0.0}, "Sn2": {"Vzz_1e21_V_per_m2": -6.84, "asymmetry": 0.04}}}, "structure": {"cell": {"a": 4.456, "c": 10.977}, "sites": [["Sr", "2g", 0, 0.5, 0.2539], ["Mg", "1a", 0, 0, 0], ["Rh", "1c", 0.5, 0.5, 0.5], ["Rh", "1d", 0, 0, 0.5], ["Rh", "2g", 0, 0.5, 0.8672], ["Sn", "1b", 0.5, 0.5, 0], ["Sn", "2g", 0, 0.5, 0.6259]], "relaxed_in": "r²SCAN", "starting_structure": "a calculated one from the Alexandria database"}, "ground_state": {"method": "r²SCAN", "program": "dft", "energy_above_hull_meV_per_atom": 34, "magnetic_order": "none"}, "notes_on_the_results": {"notes": ["At Sr, Rh1, Rh2, Rh3, Sn1 and Sn2, a coarser mesh of k-points may change the gradient by up to a quarter, or by 0.04 × 10²¹ V/m² where it is small."]}, "run_times": {"this_property": ["r²SCAN single point with electric field gradients (10 atoms, 1,960 k-points): 35 s on 16 vCPUs (AMD EPYC).", "r²SCAN single point with electric field gradients (10 atoms, 784 k-points): 55 s on 4 vCPUs (AMD EPYC).", "Together these used 13 vCPU-minutes."]}}